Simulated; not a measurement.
{"material": "amorphous Si₅₉B₂₆N₁₅ at 2.320 g/cm³", "family": "covalent amorphous films", "design": {"base": "Si", "second": "N", "second_percent": 15, "third": "B", "third_percent": 26, "fourth": null, "fourth_percent": 0, "packing": 93}, "nominal_atomic_percent": {"B": 26.0, "N": 15.0, "Si": 59.0}, "method": "One cell of this glass, which learned potentials quenched from the melt and DFT then relaxed. One cell's values scatter about the glass's. Springs hindered gas molecules from forming while it was hot, and where there is Si they also hinder any O from bonding to C or H. The density is an input. So fast a quench leaves far more dangling bonds than a real film has, and the composition may really crystallise or unmix. VASP then calculated the cells in r²SCAN+rVV10 at one k-point, without spin. A cell counts as relaxed if no force is over 0.15 eV/Å. A learned potential proposes how the ions follow a strain or a field, and directions in which it slides are pinned. That can leave one cell's modulus a fifth too high. The moduli are Voigt's averages, an upper bound. Neighbours are counted within 0.4 Å of the sum of their covalent radii but not across four-membered rings, and their means are over the atoms other than hydrogen. The mean bond length averages each kind of bond's median, and leaves out bonds to hydrogen. The formation energy is from the elements' crystals and molecules, whose runs had their own cutoff and k-meshes, with no correction. The electrons' responses are plain r²SCAN's. The spectrum is of independent electrons on a finer mesh, with the empty bands raised by HSE06's shift. The index is at 633 nm, from ε∞ in a finite field, with that spectrum's dispersion. A defect's absorption can pull a cell's index below √ε∞.", "check_against_measurements": {"summary": "Against measurements on deposited films, at their measured densities, this method's mean error, and its root-mean-square error in a change, were: Young's modulus 15% high and 31% (9 cases, and 4 with no value); index 31% high and 76% (10 cases, and 7 with no value); dielectric constant κ 4% low and 23% (13 cases, and 1 with no value). Over amorphous materials of all sorts, they were 1% high and 2% for 50 bond lengths, and 1% high and 13% for 53 coordination numbers. The index did no better than predicting no change. No formation energy or thermal conductivity was compared.", "properties": {"Young's modulus": {"bar": "missed, with an error in a change of 31%, against a bar of 22% and 143% for predicting no change", "least_change_taken_as_resolved": "37%"}, "dielectric constant κ": {"bar": "missed, with an error in a change of 23%, against a bar of 15% and 40% for predicting no change", "least_change_taken_as_resolved": "27%"}, "mean bond length": {"bar": "missed, with an error in a change of 2.7% among films, against a bar of 2% and 22% for predicting no change", "least_change_taken_as_resolved": "4%"}, "mean coordination number": {"bar": "missed, with an error in a change of 13% (15% among films), against a bar of 10% and 69% for predicting no change", "least_change_taken_as_resolved": "17%"}}, "failed": {"refractive index": "an error in a change of 76%, against a bar of 3.5% and 18% for predicting no change"}}, "atoms_in_the_cell": {"B": 27, "N": 15, "Si": 60}, "density_g_per_cm3": 2.32, "youngs_modulus_gpa": 126.5, "mean_coordination": 4.0, "mean_bond_length_angstrom": 2.065, "formation_energy_ev_per_atom": 0.019, "pressure_gpa": -0.799, "bulk_modulus_gpa": 93.803, "shear_modulus_gpa": 49.598, "hse06_gap_between_levels_at_gamma_ev": 0.273, "failures": ["It gave no response to a field. Its gap in r²SCAN is under 0.25 eV, which is too narrow for a finite field."], "structure_from_the_learned_potential": {"cubic_cell_side_angstrom": 11.611, "positions_angstrom": {"B": [[8.733, 7.255, 1.106], [0.955, 3.071, 1.111], [0.171, 3.603, 6.834], [7.889, 1.878, 6.943], [1.011, 8.246, 9.86], [11.377, 9.415, 9.788], [5.679, 2.737, 7.612], [9.603, 8.604, 4.121], [2.406, 2.471, 1.501], [4.169, 3.687, 5.866], [5.336, 6.584, 7.912], [7.589, 7.774, 8.072], [2.399, 3.59, 0.197], [11.048, 3.963, 10.425], [1.444, 7.63, 11.45], [6.564, 3.735, 5.555], [11.177, 8.749, 4.793], [2.512, 7.629, 10.13], [1.248, 2.91, 2.795], [2.22, 8.239, 8.561], [4.198, 7.329, 5.756], [0.777, 4.25, 11.52], [7.009, 1.275, 9.149], [11.163, 2.868, 0.224], [9.699, 2.898, 11.112], [11.464, 8.387, 11.181], [5.358, 2.229, 2.205]], "N": [[6.273, 7.457, 8.601], [7.444, 4.864, 5.202], [2.937, 0.55, 3.681], [6.804, 2.799, 6.675], [1.562, 10.694, 0.314], [4.459, 3.413, 7.26], [5.801, 1.964, 8.816], [8.138, 6.808, 7.145], [8.418, 8.826, 8.629], [2.838, 4.069, 5.437], [5.369, 6.589, 6.43], [5.268, 3.654, 4.944], [8.643, 1.193, 5.904], [8.127, 1.451, 8.32], [4.438, 5.802, 8.743]], "Si": [[10.932, 2.437, 2.294], [0.776, 9.639, 3.434], [4.403, 10.986, 10.128], [4.853, 3.836, 3.257], [7.981, 5.946, 11.243], [7.108, 1.571, 2.813], [3.222, 10.024, 8.057], [9.816, 6.476, 7.598], [10.767, 5.107, 5.89], [0.537, 6.974, 5.129], [3.504, 4.379, 8.342], [8.933, 4.905, 4.285], [11.16, 0.072, 2.855], [3.301, 10.869, 0.6], [5.193, 5.909, 2.235], [6.731, 11.362, 10.555], [4.7, 1.726, 10.152], [2.944, 10.451, 4.106], [7.989, 3.683, 0.324], [5.684, 2.952, 0.353], [7.652, 8.221, 4.549], [1.407, 1.33, 3.917], [0.925, 6.014, 0.949], [1.406, 11.443, 7.275], [6.295, 7.494, 10.364], [11.243, 2.952, 8.678], [9.365, 10.536, 3.701], [9.581, 8.941, 0.167], [1.144, 9.185, 1.099], [10.431, 6.658, 0.192], [3.695, 1.128, 2.15], [6.981, 7.482, 2.061], [7.845, 9.312, 10.22], [10.179, 8.795, 8.272], [3.827, 7.238, 3.588], [2.318, 7.136, 6.741], [9.176, 6.967, 3.038], [6.299, 10.102, 4.975], [10.234, 0.873, 10.995], [9.793, 1.083, 8.681], [10.19, 0.484, 6.426], [1.841, 4.7, 6.75], [2.543, 4.192, 3.706], [6.234, 9.702, 2.573], [7.309, 11.397, 1.29], [1.713, 6.287, 3.186], [1.238, 1.276, 9.144], [3.927, 9.307, 2.349], [7.761, 0.314, 4.673], [8.75, 3.277, 2.569], [0.566, 11.153, 10.563], [7.009, 6.41, 5.871], [11.125, 9.962, 6.424], [4.144, 6.482, 10.35], [4.196, 9.463, 5.914], [0.527, 1.737, 6.03], [9.872, 5.502, 9.826], [9.602, 11.013, 1.143], [4.143, 4.804, 0.368], [2.745, 2.898, 9.979]]}}, "structure_relaxed_by_dft": {"cubic_cell_side_angstrom": 11.611, "positions_angstrom": {"B": [[8.647, 7.249, 1.091], [1.021, 3.235, 1.172], [0.178, 3.632, 6.871], [7.883, 1.822, 6.89], [1.032, 8.291, 9.87], [11.346, 9.361, 9.693], [5.703, 2.689, 7.587], [9.586, 8.592, 4.066], [2.423, 2.499, 1.552], [4.186, 3.67, 5.894], [5.286, 6.61, 7.903], [7.537, 7.765, 8.072], [2.422, 3.552, 0.179], [11.093, 4.019, 10.413], [1.351, 7.71, 11.461], [6.567, 3.686, 5.537], [11.178, 8.749, 4.75], [2.503, 7.633, 10.174], [1.258, 2.928, 2.814], [2.213, 8.223, 8.575], [4.174, 7.369, 5.745], [0.828, 4.345, 11.534], [7.03, 1.208, 9.102], [11.21, 3.18, 0.315], [9.785, 2.77, 11.237], [11.31, 8.213, 10.955], [5.383, 2.27, 2.19]], "N": [[6.199, 7.522, 8.588], [7.418, 4.839, 5.201], [3.0, 0.617, 3.743], [6.814, 2.742, 6.637], [1.583, 10.713, 0.3], [4.497, 3.401, 7.278], [5.822, 1.894, 8.778], [8.08, 6.746, 7.205], [8.39, 8.834, 8.584], [2.846, 4.077, 5.498], [5.341, 6.593, 6.428], [5.262, 3.621, 4.95], [8.643, 1.149, 5.841], [8.137, 1.375, 8.258], [4.427, 5.798, 8.758]], "Si": [[10.945, 2.441, 2.254], [0.789, 9.718, 3.469], [4.415, 10.96, 10.133], [4.854, 3.843, 3.279], [7.975, 5.936, 11.204], [7.124, 1.573, 2.763], [3.238, 10.028, 8.1], [9.783, 6.483, 7.597], [10.75, 5.117, 5.902], [0.48, 6.986, 5.153], [3.543, 4.334, 8.38], [8.929, 4.876, 4.314], [11.166, 0.099, 2.847], [3.292, 11.047, 0.564], [5.141, 5.912, 2.264], [6.765, 11.336, 10.53], [4.756, 1.709, 10.152], [2.941, 10.512, 4.18], [8.039, 3.662, 0.301], [5.726, 2.946, 0.322], [7.655, 8.168, 4.562], [1.451, 1.368, 3.959], [0.934, 6.061, 1.011], [1.381, 11.421, 7.267], [6.298, 7.478, 10.353], [11.227, 2.933, 8.701], [9.364, 10.521, 3.641], [9.529, 8.904, 0.123], [1.56, 9.203, 1.212], [10.413, 6.672, 0.397], [3.737, 1.185, 2.199], [6.942, 7.479, 2.15], [7.829, 9.301, 10.181], [10.143, 8.803, 8.167], [3.779, 7.237, 3.637], [2.281, 7.095, 6.752], [9.156, 6.942, 3.033], [6.289, 10.087, 4.87], [10.11, 0.767, 10.901], [9.806, 1.062, 8.601], [10.21, 0.49, 6.349], [1.869, 4.687, 6.849], [2.562, 4.188, 3.777], [6.121, 9.708, 2.475], [7.298, 11.388, 1.255], [1.678, 6.268, 3.241], [1.247, 1.236, 9.161], [3.796, 9.324, 2.376], [7.754, 0.305, 4.592], [8.764, 3.272, 2.573], [0.534, 11.109, 10.559], [6.991, 6.389, 5.876], [11.123, 9.98, 6.366], [4.14, 6.477, 10.366], [4.225, 9.472, 5.937], [0.516, 1.773, 6.049], [9.962, 5.642, 9.886], [9.619, 10.963, 1.121], [4.151, 4.776, 0.36], [2.796, 2.836, 9.988]]}}, "run_times": ["melt and quenches on learned NEPs in LAMMPS, and an anneal on PET-MAD-S 1.6, 6 runs (98 to 102 atoms): 2,830 to 5,850 s each on 4 vCPUs (AMD EPYC, Intel Xeon).", "r²SCAN+rVV10 relaxation in VASP, 6 runs (98 to 102 atoms): 439 to 3,910 s each on 16 vCPUs (AMD EPYC, Intel Xeon).", "r²SCAN response to a field in VASP, 2 runs (98 to 102 atoms): 1,015 to 1,989 s each on 16 vCPUs (AMD EPYC, Intel Xeon).", "r²SCAN+rVV10 force constants in VASP, 2 runs (98 to 102 atoms): 548 to 766 s each on 16 vCPUs (AMD EPYC, Intel Xeon).", "r²SCAN+rVV10 elastic constants in VASP, 6 runs (98 to 102 atoms): 956 to 1,853 s each on 16 vCPUs (AMD EPYC, Intel Xeon).", "HSE06 levels in VASP, 4 runs (98 to 102 atoms): 97 to 243 s each on 16 vCPUs (AMD EPYC).", "r²SCAN optical spectrum in VASP, 4 runs (98 to 102 atoms): 531 to 714 s each on 16 vCPUs (AMD EPYC, Intel Xeon).", "r²SCAN response to a field in VASP, with no result, 2 runs: 116 to 123 s each on 16 vCPUs (AMD EPYC)."]}